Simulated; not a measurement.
{"material": "Ag(111) on Si₂N₂O(110) (sinoite structure)", "family": "metal films on covalent crystals", "design": {"metal": "Ag(111)", "substrate": "Si2N2O(110)"}, "interface": "Ag(111) on Si₂N₂O(110) (sinoite structure)", "metal_structure": "fcc", "model": "A clean film on a clean face, at 0 K. It is strained to a common cell with at least six of its atoms to a layer, and never to a smaller one or a multiple of that, even where the two lattices match, so it usually meets the face at many different sites. The work of adhesion is the work to part them, or twice the metal's surface energy if that is less. The contact angle follows from it by the Young–Dupré equation.", "method": "r²SCAN+rVV10 with PAW at 450 eV, in the DFT code. The learned potential PET-MAD searched for the face's reconstruction and the film's placing, and DFT relaxed the lowest that it found, with the ceramic's lower half held and the film's outer layers rigid. There is no dipole correction. Each material's crystal and surface energy, and an insulator's band edges, were calculated once beforehand, and aren't among this design's timed runs.", "check_against_measurements": {"summary": "This method failed its check. The work of adhesion was compared with published wetting, mostly read at second hand. Nearly all is of liquid drops, whose works were divided by 0.78, the median ratio of the liquids' measured tensions to the calculated surface energies. On 27 pairs, changes were 0.65 J/m² off, where 0.45 was allowed and predicting none gives 0.61, and the values were 0.7 J/m² too high on average, perhaps because the measured faces were oxidised. Changes of metal on one crystal were 0.44 off, against 0.70, and changes of crystal 0.92, against 0.36. The angle was not scored, and the height and the barrier are unchecked. Only six of the listed crystals were compared, and no film of Sb, Bi or a compound.", "properties": {}}, "known_limit": "The work to part is the strained film's, while the metal's surface energy is the unstrained one. The contact angle, the cap on the work of adhesion and any interface energy therefore mix the two, and may be biased where the strain changes the film's area by over 5%, as it does in this cell. The size of that bias wasn't calculated.", "work_of_adhesion_J_per_m2": 1.2, "work_to_part_J_per_m2": 1.2, "work_to_part_before_sides_relax_J_per_m2": 1.82, "work_to_part_by_PET_MAD_J_per_m2": 0.83, "given_back_as_sides_relax_J_per_m2": {"film": 0.06, "ceramic": 0.56}, "contact_angle_degrees": 92, "metal_surface_energy_J_per_m2": 1.24, "ceramic_surface_energy_mean_of_both_faces_J_per_m2": 2.17, "first_layer_above_highest_ceramic_atom_angstrom": 1.96, "first_layer_to_nearest_ceramic_atom": {"Ag–N": {"least_angstrom": 2.32, "mean_angstrom": 2.74, "film_atoms": 10, "film_atoms_near_the_least": 5, "near_means_within_angstrom": 0.35}, "Ag–Si": {"least_angstrom": 2.54, "mean_angstrom": 2.82, "film_atoms": 10, "film_atoms_near_the_least": 7, "near_means_within_angstrom": 0.35}, "Ag–O": {"least_angstrom": 2.75, "mean_angstrom": 3.33, "film_atoms": 10, "film_atoms_near_the_least": 4, "near_means_within_angstrom": 0.35}}, "in_the_top_angstrom_of_a_cell_of_the_bare_face": "1 N, 1 Si and 1 O", "area_angstrom2": 75.8, "film_principal_strains": [0.0442, 0.0088], "angle_as_laid_between_film_shortest_in_plane_bond_and_face_shortest_repeat_degrees": 0.0, "k_mesh": [5, 2, 1], "electron_barrier_with_HSE06_edges_eV": 4.24, "ceramic_HSE06_gap_on_its_mesh_eV": 6.68, "barrier_range_over_the_middle_atoms_eV": 0.33, "barrier_definition": "The bulk's HSE06 conduction edge, lined up on the electrostatic potential at the slab's middle atoms, less the slab's r²SCAN+rVV10 Fermi level. The range is the span of those atoms' line-ups. That span is between single sites of a thin, relaxed slab, and isn't the mean's error. In 173 test designs the innermost atoms alone moved the mean by at most about 0.25 eV.", "bulk_HSE06_and_r2SCAN_edges_seconds_on_16_CPUs": 11, "crystals": ["Si₂N₂O is indexed in Cmc21, with a = 8.867 Å, b = 5.481 Å, c = 4.845 Å, as DFT relaxed it. It started from the Crystallography Open Database's entry 2000185, which PET-MAD relaxed first."], "structure_relaxed_by_PET_MAD": {"cell_angstrom": [[0.0, 5.212, 0.0], [-14.535, 0.0, 0.0], [0.0, 0.0, 27.836]], "elements": ["N", "N", "N", "Si", "Si", "Si", "O", "O", "O", "N", "N", "N", "Si", "Si", "Si", "Si", "Si", "Si", "N", "N", "N", "O", "O", "O", "Si", "Si", "Si", "N", "N", "N", "N", "N", "N", "Si", "Si", "Si", "O", "O", "O", "N", "N", "N", "Si", "Si", "Si", "Si", "Si", "Si", "N", "N", "N", "O", "O", "O", "Si", "Si", "Si", "N", "N", "N", "Ag", "Ag", "Ag", "Ag", "Ag", "Ag", "Ag", "Ag", "Ag", "Ag", "Ag", "Ag", "Ag", "Ag", "Ag", "Ag", "Ag", "Ag", "Ag", "Ag", "Ag", "Ag", "Ag", "Ag", "Ag", "Ag", "Ag", "Ag", "Ag", "Ag", "Ag", "Ag", "Ag", "Ag", "Ag", "Ag", "Ag", "Ag", "Ag", "Ag"], "positions_angstrom": [[-8.956, 3.495, 5.5], [-4.111, 3.495, 5.5], [-13.801, 3.495, 5.5], [-7.454, 3.856, 5.913], [-2.609, 3.856, 5.913], [-12.299, 3.856, 5.913], [-6.872, 0.126, 6.029], [-2.026, 0.126, 6.029], [-11.716, 0.126, 6.029], [-6.505, 2.692, 6.653], [-1.66, 2.692, 6.653], [-11.35, 2.692, 6.653], [-4.81, 2.925, 6.9], [-14.5, 2.925, 6.9], [-9.655, 2.925, 6.9], [-7.26, 1.242, 7.186], [-2.415, 1.242, 7.186], [-12.105, 1.242, 7.186], [-8.94, 1.427, 7.472], [-4.095, 1.427, 7.472], [-13.785, 1.427, 7.472], [-9.468, 4.005, 8.137], [-4.623, 4.005, 8.137], [-14.313, 4.005, 8.137], [-4.847, 0.339, 8.589], [-0.002, 0.339, 8.589], [-9.692, 0.339, 8.589], [-6.523, 0.718, 8.65], [-1.678, 0.718, 8.65], [-11.368, 0.718, 8.65], [-8.938, 0.52, 10.127], [-4.097, 0.525, 10.128], [-13.785, 0.534, 10.126], [-7.266, 0.909, 10.206], [-2.423, 0.913, 10.201], [-12.111, 0.92, 10.203], [-7.05, 2.439, 10.708], [-2.186, 2.441, 10.693], [-11.883, 2.452, 10.694], [-6.513, 5.028, 11.32], [-1.672, 5.035, 11.312], [-11.357, 5.044, 11.32], [-4.835, 5.234, 11.6], [-14.531, 5.263, 11.6], [-9.681, 5.259, 11.606], [-7.25, 3.556, 11.893], [-2.396, 3.554, 11.878], [-12.09, 3.567, 11.88], [-8.93, 3.83, 12.2], [-4.084, 3.798, 12.168], [-13.77, 3.835, 12.173], [-9.339, 1.214, 12.7], [-4.489, 1.177, 12.714], [-14.204, 1.221, 12.702], [-4.886, 2.685, 13.202], [-0.04, 2.73, 13.216], [-9.739, 2.71, 13.23], [-6.522, 3.022, 13.331], [-1.674, 3.069, 13.328], [-11.385, 3.024, 13.324], [-6.881, 6.694, 15.234], [-5.377, 4.148, 15.364], [-9.697, 6.707, 15.489], [-8.342, 4.006, 15.245], [-12.657, 6.906, 15.13], [-11.243, 4.282, 15.294], [-15.571, 6.716, 15.41], [-14.098, 4.161, 15.389], [-18.483, 6.787, 15.4], [-17.039, 4.125, 15.238], [-6.85, 3.183, 17.657], [-5.409, 5.822, 17.634], [-9.76, 3.26, 17.675], [-8.241, 5.758, 17.636], [-12.639, 3.218, 17.662], [-11.236, 5.827, 17.625], [-15.575, 3.241, 17.688], [-14.078, 5.858, 17.625], [-18.457, 3.253, 17.672], [-17.016, 5.79, 17.623], [-6.837, 4.917, 19.983], [-5.384, 2.311, 19.983], [-9.744, 4.917, 19.983], [-8.29, 2.311, 19.983], [-12.651, 4.917, 19.983], [-11.198, 2.311, 19.983], [-15.558, 4.917, 19.983], [-14.104, 2.311, 19.983], [-18.465, 4.917, 19.983], [-17.011, 2.311, 19.983], [-6.837, 6.654, 22.336], [-5.384, 4.048, 22.336], [-9.744, 6.654, 22.336], [-8.29, 4.048, 22.336], [-12.651, 6.654, 22.336], [-11.198, 4.048, 22.336], [-15.558, 6.654, 22.336], [-14.104, 4.048, 22.336], [-18.465, 6.654, 22.336], [-17.011, 4.048, 22.336]]}, "structure_relaxed_by_DFT": {"cell_angstrom": [[0.0, 5.212, 0.0], [-14.535, 0.0, 0.0], [0.0, 0.0, 27.836]], "elements": ["N", "N", "N", "Si", "Si", "Si", "O", "O", "O", "N", "N", "N", "Si", "Si", "Si", "Si", "Si", "Si", "N", "N", "N", "O", "O", "O", "Si", "Si", "Si", "N", "N", "N", "N", "N", "N", "Si", "Si", "Si", "O", "O", "O", "N", "N", "N", "Si", "Si", "Si", "Si", "Si", "Si", "N", "N", "N", "O", "O", "O", "Si", "Si", "Si", "N", "N", "N", "Ag", "Ag", "Ag", "Ag", "Ag", "Ag", "Ag", "Ag", "Ag", "Ag", "Ag", "Ag", "Ag", "Ag", "Ag", "Ag", "Ag", "Ag", "Ag", "Ag", "Ag", "Ag", "Ag", "Ag", "Ag", "Ag", "Ag", "Ag", "Ag", "Ag", "Ag", "Ag", "Ag", "Ag", "Ag", "Ag", "Ag", "Ag", "Ag", "Ag"], "positions_angstrom": [[-8.956, 3.495, 5.5], [-4.111, 3.495, 5.5], [-13.801, 3.495, 5.5], [-7.454, 3.856, 5.913], [-2.609, 3.856, 5.913], [-12.299, 3.856, 5.913], [-6.872, 0.126, 6.029], [-2.026, 0.126, 6.029], [-11.716, 0.126, 6.029], [-6.505, 2.692, 6.653], [-1.66, 2.692, 6.653], [-11.35, 2.692, 6.653], [-4.81, 2.925, 6.9], [-14.5, 2.925, 6.9], [-9.655, 2.925, 6.9], [-7.26, 1.242, 7.186], [-2.415, 1.242, 7.186], [-12.105, 1.242, 7.186], [-8.94, 1.427, 7.472], [-4.095, 1.427, 7.472], [-13.785, 1.427, 7.472], [-9.468, 4.005, 8.137], [-4.623, 4.005, 8.137], [-14.313, 4.005, 8.137], [-4.847, 0.339, 8.589], [-0.002, 0.339, 8.589], [-9.692, 0.339, 8.589], [-6.523, 0.718, 8.65], [-1.678, 0.718, 8.65], [-11.368, 0.718, 8.65], [-8.938, 0.517, 10.129], [-4.096, 0.527, 10.127], [-13.784, 0.532, 10.126], [-7.266, 0.913, 10.206], [-2.423, 0.919, 10.199], [-12.111, 0.924, 10.203], [-7.047, 2.446, 10.698], [-2.173, 2.448, 10.681], [-11.875, 2.454, 10.693], [-6.514, 5.033, 11.325], [-1.673, 5.041, 11.312], [-11.358, 5.047, 11.322], [-4.831, 5.232, 11.596], [-14.531, 5.262, 11.598], [-9.68, 5.259, 11.608], [-7.247, 3.555, 11.889], [-2.397, 3.557, 11.864], [-12.094, 3.57, 11.874], [-8.927, 3.828, 12.206], [-4.085, 3.788, 12.153], [-13.773, 3.828, 12.17], [-9.346, 1.216, 12.701], [-4.482, 1.171, 12.709], [-14.207, 1.214, 12.703], [-4.874, 2.679, 13.211], [-0.038, 2.725, 13.226], [-9.74, 2.71, 13.245], [-6.513, 3.014, 13.326], [-1.676, 3.069, 13.319], [-11.385, 3.044, 13.328], [-6.884, 6.674, 15.195], [-5.39, 4.183, 15.338], [-9.696, 6.715, 15.474], [-8.336, 4.015, 15.228], [-12.659, 6.912, 15.105], [-11.25, 4.329, 15.252], [-15.57, 6.702, 15.378], [-14.104, 4.162, 15.367], [-18.468, 6.81, 15.368], [-17.039, 4.147, 15.199], [-6.853, 3.192, 17.588], [-5.412, 5.845, 17.584], [-9.773, 3.282, 17.596], [-8.229, 5.768, 17.585], [-12.634, 3.228, 17.591], [-11.247, 5.845, 17.583], [-15.583, 3.245, 17.614], [-14.077, 5.865, 17.576], [-18.457, 3.262, 17.598], [-17.014, 5.797, 17.578], [-6.838, 4.918, 19.877], [-5.384, 2.312, 19.877], [-9.745, 4.918, 19.877], [-8.291, 2.312, 19.877], [-12.652, 4.918, 19.877], [-11.198, 2.312, 19.877], [-15.559, 4.918, 19.877], [-14.105, 2.312, 19.877], [-18.466, 4.918, 19.877], [-17.012, 2.312, 19.877], [-6.838, 6.655, 22.23], [-5.384, 4.049, 22.23], [-9.745, 6.655, 22.23], [-8.291, 4.049, 22.23], [-12.652, 6.655, 22.23], [-11.198, 4.049, 22.23], [-15.559, 6.655, 22.23], [-14.105, 4.049, 22.23], [-18.466, 6.655, 22.23], [-17.012, 4.049, 22.23]]}, "run_times": ["search of a film's placings with PET-MAD (100 atoms): 77 s on 16 vCPUs (AMD EPYC).", "r²SCAN+rVV10 relaxation of a slab, 5 runs (40 to 100 atoms): 38 to 134 s each on 16 vCPUs (AMD EPYC).", "r²SCAN+rVV10 levels of a slab (100 atoms): 79 s on 16 vCPUs (Intel Xeon)."]}